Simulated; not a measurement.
{"formula": "Cs2MnSnTe4", "space_group": "Fddd", "property": "band gap and magnetic moments under pressure", "method": {"name": "r²SCAN+rVV10, from cells of slightly less and more volume with the shape and atoms relaxed, at 0 K", "program": "dft", "known_error": "In our tests of r²SCAN on nine mostly stiff crystals without moments, the gap's dE/d ln V was on average 1.0 eV from the measured one and its dE/dP 7 meV per GPa, though a soft crystal's error per GPa can be many times that, and those tests say nothing of a magnet's slopes."}, "notes": ["The slopes leave out spin–orbit coupling, which can change them.", "The remaining notes are on the crystal's structure and ground state.", "Without a U, the gap in r²SCAN+rVV10 of a compound with moments on an open d shell can be several times too narrow.", "r²SCAN+rVV10 can choose the wrong magnetic order, or give one to a crystal that really has none."], "values": {"gap_slope_with_pressure_meV_per_GPa": -157, "gap_slope_with_log_volume_eV": 2.09, "least_direct_gap_slope_with_log_volume_eV": 1.81, "log_moment_slope_with_log_volume": 0.02, "hydrostatic_bulk_modulus_GPa": 13.2}, "structure": {"origin_choice": 2, "cell": {"a": 6.768, "b": 14.936, "c": 25.973}, "sites": [["Cs", "16g", 0.125, 0.125, 0.4403], ["Mn", "8a", 0.125, 0.125, 0.125], ["Sn", "8b", 0.125, 0.125, 0.625], ["Te", "32h", 0.1241, 0.2751, 0.9363]], "relaxed_in": "r²SCAN+rVV10", "starting_structure": "a measured one from the Crystallography Open Database"}, "ground_state": {"method": "r²SCAN+rVV10", "program": "dft", "energy_above_hull_meV_per_atom": 4, "band_gap_eV": 1.16, "band_gap_with_spin_orbit_eV": 1.07, "magnetic_order": "antiferromagnetic"}, "notes_on_the_results": {"notes": ["With 2% less and more volume (steps of 0.02 in ln V), and the shape and atoms relaxed, in the same magnetic order, the pressure changes by +0.28 and −0.25 GPa, which is a bulk modulus of 13.2 GPa. Each 1% of volume changes a by 0.17%, b by 0.56% and c by 0.27%.", "The r²SCAN+rVV10 gap changes by −43 meV when squeezed and by +41 meV when stretched, so dE/d ln V is 2.09 eV and dE/dP is −157.5 meV per GPa.", "The least direct gap changes by −37 meV when squeezed and by +35 meV when stretched, so its dE/d ln V is 1.81 eV and its dE/dP is −136.4 meV per GPa.", "The integral of the spin density's size, which is 0.63 μB per atom, changes by −0.05% when squeezed and by +0.05% when stretched, so d ln m/d ln V is 0.02."]}, "run_times": {"this_property": ["r²SCAN+rVV10 relaxation in a fixed cell, 9 runs (32 atoms, 40 k-points, spin-polarised): from 67 s (1 step) to 3.1 min (5 steps) on 16 vCPUs (AMD EPYC), summing to 19 min.", "r²SCAN+rVV10 single point with band energies, 3 runs (32 atoms, 40 k-points, bands at 20 k-points, spin-polarised): 58 to 69 s each on 16 vCPUs (AMD EPYC), summing to 3.1 min.", "Together these used 5.9 vCPU-hours."]}}